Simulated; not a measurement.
{"formula": "FePd8In2", "space_group": "Immm", "property": "electric field gradients and quadrupole couplings", "method": {"name": "r²SCAN", "program": "our DFT code", "known_error": "In our tests on 74 crystals, none a known magnet or with a U, 83 quadrupole couplings lay typically 10% from the measured ones, but small ones can be far off, and in four salts with nearly degenerate d orbitals Fe's Mössbauer splittings were mostly 1.6 to 3 times too large."}, "notes": ["The gradients are for atoms at rest. Vzz is the tensor's principal value of largest size. A coupling is the size of eQVzz/h, for the isotope's tabulated quadrupole moment Q (Stone, IAEA, INDC(NDS)-0833, 2021). A site's number counts its element's sites in the structure's order.", "Spin–orbit coupling is left out, which can move the gradients at and beside In. In our tests it moved some heavy elements' by next to nothing, and Bi's in Bi₂Se₃ by over half.", "The gradients are those of the magnetic state, whose order, uneven filling of the orbitals or slight distortion can give a site a gradient or an asymmetry that the structure's symmetry forbids. Where it makes a site's atoms differ, the largest is given. An NQR line leaves out the hyperfine field of that order, which would split it.", "The remaining notes are on the crystal's structure and ground state.", "r²SCAN puts the magnetic metals Cr, Fe and Co too low in energy beside many of their compounds, so one that has been made can seem unstable, most of all where that element is among its competing phases.", "r²SCAN can give a metal moments that are too large, or that the real one lacks, and can choose the wrong order."], "caution": "Some of these results are doubtful; see the notes after them.", "structure": {"cell": {"a": 3.99, "b": 7.593, "c": 11.86}, "sites": [["Fe", "2a", 0, 0, 0], ["Pd", "4h", 0, 0.2526, 0.5], ["Pd", "4j", 0.5, 0, 0.1631], ["Pd", "8l", 0, 0.2497, 0.1625], ["In", "4i", 0, 0, 0.3376]], "relaxed_in": "r²SCAN", "starting_structure": "a calculated one from the Alexandria database"}, "values": {"sites": {"Fe": {"Vzz_1e21_V_per_m2": 3.12, "asymmetry": 0.26}, "Pd1": {"Vzz_1e21_V_per_m2": -5.87, "asymmetry": 0.86, "isotope": "105Pd", "quadrupole_coupling_size_MHz": 93.7, "highest_NQR_line_MHz": 25.4}, "Pd2": {"Vzz_1e21_V_per_m2": -5.06, "asymmetry": 0.1, "isotope": "105Pd", "quadrupole_coupling_size_MHz": 80.7, "highest_NQR_line_MHz": 24.2}, "Pd3": {"Vzz_1e21_V_per_m2": 3.96, "asymmetry": 0.65, "isotope": "105Pd", "quadrupole_coupling_size_MHz": 63.2, "highest_NQR_line_MHz": 17.7}, "In": {"Vzz_1e21_V_per_m2": -5.83, "asymmetry": 0.34, "Vzz_axis": "along b", "isotope": "115In", "quadrupole_coupling_size_MHz": 109, "highest_NQR_line_MHz": 18.0}}}, "ground_state": {"method": "r²SCAN", "program": "our DFT code", "energy_above_hull_meV_per_atom": 91, "magnetic_order": "antiferromagnetic", "kind_of_order_is_decided_in_this_method": false}, "notes_on_the_results": {"notes": ["By Löwdin's projections, In's p orbital along the axis of Vzz holds 0.74 electrons, and the two across it 0.64 each on average. These counts move charge from anions to cations, so they compare only between sites with like neighbours, and to about 0.03 electron. In our tests an imbalance of under 0.2 electron followed the gradient poorly.", "The gradient at Pd1, Pd2 and Pd3 is what is left of large parts that cancel. In our repeats of gradients over 0.3 × 10²¹ V/m² that passed our other checks, our DFT code's and VASP's sizes differed by over a quarter at 3 of 36 sites of Pd and 12 of 55 of Pt.", "At Fe, Pd1, Pd2 and Pd3, a coarser mesh of k-points may change the gradient by up to a quarter, or by 0.04 × 10²¹ V/m² where it is small.", "Where the asymmetry is near 1, Vzz's sign and axis say little.", "The remaining notes are on the crystal's structure and ground state.", "The magnetic order is undecided, since the lowest states are too close to rank with confidence."]}, "run_times": {"this_property": ["Our DFT code, r²SCAN single point with electric field gradients, 2 runs (22 atoms, spin-polarised): 1.7 min (270 k-points) and 3.0 min (528 k-points) on 16 vCPUs (Intel Xeon).", "Our DFT code, r²SCAN single point (22 atoms, 270 k-points, spin-polarised): 2.0 min on 16 vCPUs (Intel Xeon).", "Together these used 1.8 vCPU-hours."]}}